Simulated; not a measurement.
{"formula": "CuMnPdO4", "space_group": "Imma", "property": "electronic permittivity and Born charges", "method": {"name": "HSE06 perturbation theory, with the ions held, on the structure from r²SCAN+U (U = 1.7 eV on Mn), in its magnetic order", "program": "dft", "known_error": "In our tests of HSE06 on 15 magnetic insulators, beside four in which it gave no value or didn't finish, the electronic permittivity was typically 6% from the measured one, and no crystal's mean error was much over 10%, except in two compounds of Eu, whose values were 20 and 51% too high."}, "notes": ["The indices and the reflectance, at normal incidence, hold well below the gap and above the vibrations, and the polarisability is by Clausius and Mossotti's relation. A single permittivity is a mean over directions, and the single index and the reflectance follow from the mean electronic permittivity. The principal indices are listed lowest first, and the birefringence is their spread.", "Tensors have x along a and y in the plane of a and b, and a Born tensor is that of the atom at its site's listed position, with a row for each direction of the field. An element's sites are numbered in the structure's order.", "The structure's stability wasn't tested in HSE06.", "The remaining notes are on the crystal's structure and ground state.", "r²SCAN binds monovalent Cu in oxides too weakly against divalent Cu and the metal, by about 0.1 eV for each Cu atom in our test against measurement. So it makes Cu₂O unstable against CuO and Cu, though the real one is stable.", "In our tests on oxides, the gap in r²SCAN with a U missed measured ones by 0.5 eV on average, and was about as often too wide as too narrow.", "r²SCAN+U can choose the wrong magnetic order, or give one to a crystal that really has none."], "caution": "Some of these results are doubtful; see the notes after them.", "structure": {"cell": {"a": 5.798, "b": 6.017, "c": 8.805}, "sites": [["Cu", "4e", 0, 0.25, 0.6392], ["Mn", "4c", 0.25, 0.25, 0.25], ["Pd", "4a", 0, 0, 0], ["O", "8h", 0, 0.0299, 0.2323], ["O", "8i", 0.2368, 0.25, 0.9996]], "relaxed_in": "r²SCAN+U (U = 1.7 eV on Mn)", "starting_structure": "a calculated one from the Alexandria database"}, "values": {"electronic_permittivity": 10.8, "refractive_index": 3.28, "principal_refractive_indices": [2.992, 3.34, 3.484], "birefringence": 0.492, "reflectance_below_the_gap": 0.284, "electronic_polarisability_Å3_per_formula_unit": 14.0, "electronic_permittivity_tensor": [[12.1, 0, 0], [0, 11.2, 0], [0, 0, 8.95]], "born_charges_e": [{"site": "Cu", "mean": 0.68, "tensor": [[0.71, 0, 0], [0, 0.76, 0], [0, 0, 0.56]]}, {"site": "Mn", "mean": 3.15, "tensor": [[4.35, 0, 1.97], [0, 2.31, 0], [2.32, 0, 2.8]]}, {"site": "Pd", "mean": 3.06, "tensor": [[1.31, 0, 0], [0, 5.43, 1.32], [0, 0.56, 2.44]]}, {"site": "O1", "mean": -1.67, "tensor": [[-1.86, 0, 0], [0, -1.06, -0.46], [0, -1.15, -2.08]]}, {"site": "O2", "mean": -1.78, "tensor": [[-1.33, 0, -1.07], [0, -3.19, 0], [-0.31, 0, -0.82]]}]}, "ground_state": {"method": "r²SCAN+U", "program": "dft", "energy_above_hull_meV_per_atom": 100, "magnetic_order": "antiferromagnetic"}, "notes_on_the_results": {"notes": ["Where the gap without exact exchange is narrow or closed, as it is here, HSE06's electronic permittivity can be far off."]}, "run_times": {"this_property": ["HSE06 single point (14 atoms, 48 k-points, spin-polarised): 2.9 min on 16 vCPUs (AMD EPYC).", "HSE06 DFPT permittivity and Born charges with their ground state (14 atoms, 48 k-points, further k-points of its own for the field's response, spin-polarised): 16 min on 32 vCPUs (Intel Xeon).", "Together these used 9.2 vCPU-hours."]}}